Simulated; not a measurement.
{"what": "the Si 2p and N 1s XPS lines at a defect", "defect": "a vacancy of Si", "passivant": "2 H", "place": "3.8 Å into the Si from interface 1, Si(001) under Si₃N₄", "stack": "Si₃N₄ on Si(001)", "model": "The clean cell has 253 atoms and is 11.5 × 11.5 Å in the plane. It repeats 19 Å of Si and 10 Å of amorphous Si₃N₄, with no vacuum. In the plane the Si has r²SCAN's lattice constant (a = 5.444 Å). The film is one small network of about 2.9 g/cm³, which stands in for the glass. 12% of its atoms are H, which its band edges and permittivity leave out. The channel's atoms with one, two and three bonds to N number 1, 6 and 2 at interface 1, and 2, 5 and 3 at interface 2. The cell has one twofold N atom and one fourfold N atom. The cell is one of 48 networks that were annealed by switching bonds under a model of springs, with 18 H atoms on chosen sorts of site. The learned potential PET-MAD relaxed the lowest, and r²SCAN chose among eight for a low energy, a clean gap, a small field in the channel and a usual density. The cell was aged until 47 anneals and pushes with PET-MAD proposed nothing that r²SCAN put 0.01 eV lower. r²SCAN then relaxed its atoms and its period. A real interface has many local structures, and this is only one.", "method": "XPS binding energies by ΔSCF in VASP 6.6.1, with plane waves to 420 eV and PAW potentials, in the screened hybrid HSE06, the meta-GGA r²SCAN and the GGA PBEsol, each self-consistent. A binding energy is the total energy with one core electron taken from one atom, less the ground state's, with the atoms held. The valence electrons relax about the hole. The hole is spherical and has no spin, and the other core electrons are frozen, so there are no multiplets, spin–orbit splittings, satellites or widths. The structures were relaxed beforehand in our DFT code's HSE06. The runs have the one k-point (¼, ¼, ¼). The electron leaves the cell, and the hole's periodic images are removed by this study's own solution of Komsa and Pasquarello's model, with the layers' calculated optical permittivities. That leaves a lone hole at its nearest interface, with the thick layer on each side going on for ever, and with any layer of under 8.5 Å between them as it is. No layer has free carriers. The defect has the lowest form that a search found near its site, from starts that were built by rule or proposed by learned potentials. It's named as it was built, and its bonds show what it became. Only a few of the added and near atoms have a hole. Most near ones were picked for a bond to an added atom or for the largest change of their potential in our DFT code, so they aren't typical. Each charge has the spin that a search for lower electronic states found in our DFT code, and keeps it with the hole. Of the charges that stayed at the defect, those given are up to three that HSE06 has lowest as the Fermi level crosses the gap of Si, with the one at its top, and the neutral one of a bare O vacancy. None under −4 was tried, and those over +4 only for some impurities and added protons. The defect's own images are removed by that model too, with static permittivities, and its cell is lined up with the clean stack at the far atoms. The PAW files are H, N and Si_GW. VASP's warning from BRMIX comes once, as a charged cell's run starts from neutral atoms' densities, and is harmless there. Where mixing didn't settle, a run went on by direct minimisation, and any error from FEXCP is that first try's.", "known_errors": "Against measurements, this study's HSE06 values (r²SCAN's at metals) were off on average by 0.32 eV (28.4%) in 55 shifts of atoms at interfaces or defects (with the right sign in 50 of the 51 of 0.3 eV or more), 0.33 eV (12.1%) in 16 shifts between layers (with the right sign in 16 of the 16 of 0.3 eV or more) and 0.42 eV (42% of a typical shift of 1 eV) in 38 lines counted from another element's or from a metal's Fermi level. Our marks are 25% with nine right signs in ten for each of the first two groups, and 0.5 eV for the third. By those, the first misses. Without GeO₂'s values, whose miss led us to change Ge's PAW file, the first group was 0.29 eV (26.6%) off, and the first misses. 49 more measured values have no calculated one. A measured peak's assignment to a bonding is itself often inferred, and some were measured on another shell, as Ga's and Ge's 3d. Of the shifts in the first two groups, Si's 36 were 0.20 eV (10.8%) off. As a test of the frozen core, HSE06's shifts between gas molecules were set against all-electron ΔSCF in PySCF: Si 2p was, on average over 5 shifts, 0.26 eV (12%) too large; N 1s was, on average over 5 shifts, 0.07 eV (2%) off. In r²SCAN, a cell of twice the area moved six shifts in three clean stacks by up to 0.04 eV (4% of a shift of 1 eV), and a 4 × 4 mesh of k-points by up to 0.01. A shift between two layers includes this model's interface dipole. Its error can only be judged from the band offsets, which have the functional's own error too. In our DFT code's HSE06 its barrier for holes from Si into amorphous Si₃N₄, as a mean over its interfaces, is 0.43 eV (23%) under the median of 5 laboratories' measurements. Over this study's defects the size checks average 0.02, 0.03 and 0.07 eV at charges 0, ±1 and ±2 (about 9, 3 and 6% of the initial-state changes), though far-reaching forms have none. At ±3 and ±4, where few have one, the correction for the defect's images averages 0.4 eV (25%). No higher charge has one, so those are the least sure. ", "notes": ["In HSE06 the hole on Si105 in charge −1 moves the unpaired electrons among the defect's atoms, which is counted in its screening, though sudden photoemission need not do that.", "An unpaired electron splits the lines of the atoms that it lies on, and the values are of the mean.", "No value is given where it wasn't run, as r²SCAN's hole had drawn electrons into an empty level. That is so in HSE06 for Si105 in charge +1 and Si105 in charge 0.", "No value is given where the hole pulls an empty level under the filled ones, and draws electrons into it, which sudden photoemission need not do. That is so in r²SCAN and PBEsol for Si105 in charge +1 and Si105 in charge 0."], "conventions": "A shift is positive where the binding energy is higher, and counts from a layer's mean line in the clean stack: Si 2p from that of the Si and N 1s from that of the amorphous Si₃N₄. A mean line is that of the layer's regular inner atoms, with their mean initial state and the mean screening of up to three of them. A shift's initial-state part is that of the core's Kohn–Sham level in the ground state, and its final-state part is the rest, which comes from how the hole is screened. Each binding energy is calculated as a difference from the same line in a gas, and put on an absolute scale by the measured Si 2p at 107.3 eV in SiH₄ (as given in Ozaki, arXiv:1607.05544, 2016) and N 1s at 405.56 eV in NH₃ (as given in Huang, J. Chem. Theory Comput., 20, 7990, 2024). A shift uses no measured value. The valence edge of Si is its bulk's, at the layer's middle in the clean stack, in each functional's own bands, and a crystal's includes spin–orbit coupling. Its distance from this cell's last filled level is our DFT code's, with r²SCAN's for PBEsol. A measurement from the Fermi level is higher by that level's height over the edge. An IAO charge is an atom's charge in our DFT code's intrinsic atomic orbitals, in HSE06, without the hole. Atoms keep their numbers in the clean stack. A depth counts from the plane that divides two layers, which an interface's own atoms can lie on either side of. Both interfaces are Si(001) under Si₃N₄. Added atoms follow the last. A change is an atom's binding energy with the defect, less its own in the clean stack. Places in Å count from the defect's centre, with z across the layers.", "mean_lines_of_the_clean_stack": [{"line": "Si 2p", "layer": "Si", "inner_atoms": 81, "of_which_a_hole_counts_in_the_mean": 1, "shift_eV": "the zero", "Si 2p binding energy from the valence edge of Si, eV": {"HSE06": 99.15, "r²SCAN": 99.3, "PBEsol": 99.61}, "standard_deviation_of_their_initial_state_shifts_in_PBEsol_eV": 0.13, "slope_of_the_layer's_initial_state_shifts_along_z_in_PBEsol_eV_per_nm": 0.06, "part of the line that is screening by the other layers, in the continuum model, eV": 0.02}, {"line": "Si 2p", "layer": "amorphous Si₃N₄", "inner_atoms": 23, "of_which_a_hole_counts_in_the_mean": 3, "shift_eV": {"HSE06": 2.58, "r²SCAN": 2.67, "PBEsol": 2.37}, "Si 2p binding energy from the valence edge of Si, eV": {"HSE06": 101.73, "r²SCAN": 101.97, "PBEsol": 101.98}, "standard_deviation_of_their_initial_state_shifts_in_PBEsol_eV": 0.36, "slope_of_the_layer's_initial_state_shifts_along_z_in_PBEsol_eV_per_nm": -0.1}, {"line": "N 1s", "layer": "amorphous Si₃N₄", "inner_atoms": 18, "of_which_a_hole_counts_in_the_mean": 3, "shift_eV": "the zero", "N 1s binding energy from the valence edge of Si, eV": {"HSE06": 397.28, "r²SCAN": 397.53, "PBEsol": 397.8}, "slope_of_the_layer's_initial_state_shifts_along_z_in_PBEsol_eV_per_nm": -0.1, "part of the line that is screening by the other layers, in the continuum model, eV": -0.11}], "the_same_atoms_in_the_clean_stack": [{"atom": "Si104", "place": "2.5 Å into the Si from interface 1", "bonds_angstrom": {"Si97": 2.333, "Si113": 2.382, "Si94": 2.384, "Si112": 2.389}, "iao_charge": -0.13, "Si 2p shift, eV": {"HSE06": -0.09, "r²SCAN": -0.1, "PBEsol": -0.09}, "parts_of_PBEsol's_shift_eV": {"initial_state": -0.16, "final_state": 0.07}}, {"atom": "Si85", "place": "5.3 Å into the Si from interface 1", "bonds_angstrom": {"Si93": 2.327, "Si73": 2.343, "Si76": 2.356, "Si97": 2.368}, "iao_charge": 0.0, "Si 2p shift, eV": {"HSE06": -0.03, "r²SCAN": -0.03, "PBEsol": -0.03}, "parts_of_PBEsol's_shift_eV": {"initial_state": -0.05, "final_state": 0.02}}, {"atom": "Si105", "place": "2.1 Å into the Si from interface 1", "bonds_angstrom": {"Si97": 2.402, "Si114": 2.498, "Si109": 2.525, "Si95": 2.571}, "iao_charge": -0.03, "Si 2p shift, eV": {"HSE06": 0.6, "r²SCAN": 0.54, "PBEsol": 0.51}, "parts_of_PBEsol's_shift_eV": {"initial_state": 0.62, "final_state": -0.11}}, {"atom": "N245", "place": "0.8 Å into the amorphous Si₃N₄ from interface 1", "bonds_angstrom": {"Si183": 1.741, "Si163": 1.742, "Si181": 1.766}, "bond_angles_degrees": [101, 113, 115], "iao_charge": -1.12, "N 1s shift, eV": {"HSE06": -0.2, "r²SCAN": -0.23, "PBEsol": -0.2}, "parts_of_PBEsol's_shift_eV": {"initial_state": 0.0, "final_state": -0.2}}], "with_the_defect": [{"charge": "+1", "net_spin_moment_mu_B": 1, "hirshfeld_spins_in_dft's_HSE06": {"Si87": 0.5}, "place": "3.8 Å into the Si from interface 1", "new_bonds_angstrom": {"Si85–H255": 1.49, "Si104–H254": 1.5, "Si105–N245": 1.95}, "atoms_with_a_hole": [{"atom": "Si104", "which": "bonded to the added H", "place": "2.4 Å into the Si from interface 1", "bonds_angstrom": {"H254": 1.495, "Si113": 2.356, "Si112": 2.394, "Si94": 2.404}, "iao_charge": -0.03, "Si 2p shift, eV": {"HSE06": 0.32, "r²SCAN": 0.3, "PBEsol": 0.2}, "parts_of_PBEsol's_shift_eV": {"initial_state": 0.01, "final_state": 0.19}, "change_eV": {"HSE06": 0.41, "r²SCAN": 0.41, "PBEsol": 0.29}, "parts_of_PBEsol's_change_eV": {"initial_state": 0.17}}, {"atom": "Si85", "which": "bonded to the added H", "place": "5.4 Å into the Si from interface 1", "bonds_angstrom": {"H255": 1.487, "Si93": 2.323, "Si73": 2.325, "Si76": 2.333}, "iao_charge": 0.09, "Si 2p shift, eV": {"HSE06": 0.07, "r²SCAN": 0.08, "PBEsol": 0.0}, "parts_of_PBEsol's_shift_eV": {"initial_state": -0.18, "final_state": 0.18}, "change_eV": {"HSE06": 0.09, "r²SCAN": 0.1, "PBEsol": 0.02}, "parts_of_PBEsol's_change_eV": {"initial_state": -0.13, "final_state": 0.15}}, {"atom": "Si105", "which": "3.5 Å from the defect's centre", "place": "1.2 Å into the Si from interface 1", "bonds_angstrom": {"N245": 1.954, "Si109": 2.46, "Si114": 2.489}, "bond_angles_degrees": [92, 93, 128], "iao_charge": 0.26}, {"atom": "N245", "which": "5.4 Å from the defect's centre", "place": "0.6 Å into the amorphous Si₃N₄ from interface 1", "bonds_angstrom": {"Si183": 1.831, "Si163": 1.855, "Si181": 1.905, "Si105": 1.954}, "iao_charge": -0.97, "N 1s shift, eV": {"HSE06": 1.58, "r²SCAN": 1.49, "PBEsol": 1.39}, "parts_of_PBEsol's_shift_eV": {"initial_state": 1.99, "final_state": -0.6}, "change_eV": {"HSE06": 1.77, "r²SCAN": 1.72, "PBEsol": 1.58}, "parts_of_PBEsol's_change_eV": {"initial_state": 1.99, "final_state": -0.41}}], "near_atoms_angstrom": {"H254": [0.44, -0.31, 0.79], "H255": [-0.6, 0.11, -0.74], "Si104": [0.21, -1.65, 1.41], "Si85": [-1.81, 0.11, -1.61], "Si87": [2.11, 0.09, -1.65], "Si94": [0.19, -3.37, -0.27], "Si105": [0.11, 2.29, 2.61], "Si112": [-1.88, -1.72, 2.58], "Si93": [-3.69, 0.03, -0.25], "Si109": [-2.12, 1.31, 2.95], "Si114": [2.33, 1.2, 2.87], "Si76": [-1.8, -1.8, -2.94], "Si113": [2.22, -1.86, 2.62], "Si73": [-1.77, 2.13, -2.75], "Si99": [3.97, 0.02, -0.31], "Si78": [2.01, 2.11, -2.77], "Si95": [0.15, 4.04, 0.39], "Si77": [2.1, -1.81, -2.98], "N219": [-2.27, 3.68], "N248": [2.47, -0.45, 3.66], "Si108": [4.0, -1.82, 1.1], "N245": [0.13, 3.05, 4.41]}, "PBEsol's initial-state changes of the near atoms' lines, with no hole, eV": {"Si104 2p": 0.17, "Si85 2p": -0.13, "Si87 2p": 0.04, "Si94 2p": 0.21, "Si105 2p": 0.9, "Si112 2p": 0.19, "Si93 2p": 0.06, "Si109 2p": 0.14, "Si114 2p": 0.21, "Si76 2p": 0.02, "Si113 2p": 0.07, "Si73 2p": 0.08, "Si99 2p": 0.09, "Si78 2p": 0.16, "Si77 2p": 0.04, "N219 1s": 0.19, "N248 1s": 0.19, "Si108 2p": 0.1}}, {"charge": "0", "net_spin_moment_mu_B": 0, "place": "4.3 Å into the Si from interface 1", "new_bonds_angstrom": {"Si85–H254": 1.48, "Si87–H255": 1.48, "Si104–Si105": 2.61}, "broken_bonds_angstrom": {"Si95–Si105": 3.16}, "atoms_with_a_hole": [{"atom": "Si104", "which": "2.4 Å from the defect's centre", "place": "2.3 Å into the Si from interface 1", "bonds_angstrom": {"Si112": 2.387, "Si113": 2.392, "Si94": 2.539, "Si105": 2.608}, "iao_charge": -0.13, "Si 2p shift, eV": {"HSE06": 0.16, "r²SCAN": 0.07, "PBEsol": 0.05}, "parts_of_PBEsol's_shift_eV": {"initial_state": 0.28, "final_state": -0.23}, "change_eV": {"HSE06": 0.26, "r²SCAN": 0.18, "PBEsol": 0.15}, "parts_of_PBEsol's_change_eV": {"initial_state": 0.44, "final_state": -0.29}}, {"atom": "Si85", "which": "bonded to the added H", "place": "5.4 Å into the Si from interface 1", "bonds_angstrom": {"H254": 1.48, "Si93": 2.307, "Si76": 2.33, "Si73": 2.331}, "iao_charge": 0.09, "Si 2p shift, eV": {"HSE06": -0.16, "r²SCAN": -0.14, "PBEsol": -0.18}, "parts_of_PBEsol's_shift_eV": {"initial_state": -0.35, "final_state": 0.17}, "change_eV": {"HSE06": -0.13, "r²SCAN": -0.11, "PBEsol": -0.15}, "parts_of_PBEsol's_change_eV": {"initial_state": -0.31, "final_state": 0.16}}, {"atom": "Si105", "which": "2.6 Å from the defect's centre", "place": "1.9 Å into the Si from interface 1", "bonds_angstrom": {"Si114": 2.441, "Si109": 2.471, "Si104": 2.608}, "bond_angles_degrees": [90, 93, 130], "iao_charge": -0.04}, {"atom": "N245", "which": "5.9 Å from the defect's centre", "place": "0.8 Å into the amorphous Si₃N₄ from interface 1", "bonds_angstrom": {"Si183": 1.741, "Si163": 1.744, "Si181": 1.764}, "bond_angles_degrees": [101, 114, 115], "iao_charge": -1.11, "N 1s shift, eV": {"HSE06": -0.21, "r²SCAN": -0.24, "PBEsol": -0.22}, "parts_of_PBEsol's_shift_eV": {"initial_state": -0.01, "final_state": -0.21}, "change_eV": {"HSE06": -0.01, "r²SCAN": -0.01, "PBEsol": -0.02}, "parts_of_PBEsol's_change_eV": {"initial_state": -0.01, "final_state": -0.01}}], "near_atoms_angstrom": {"H254": [-0.89, -0.03, -0.19], "H255": [0.88, -0.06, -0.24], "Si85": [-2.02, 0.0, -1.14], "Si87": [2.01, 0.01, -1.19], "Si104": [-0.01, -1.4, 1.93], "Si105": [-0.02, 1.17, 2.36], "Si94": [0.02, -3.33, 0.27], "Si73": [-1.93, 2.02, -2.31], "Si78": [1.91, 2.02, -2.36], "Si76": [-1.95, -1.9, -2.48], "Si77": [1.97, -1.9, -2.52], "Si99": [3.87, -0.08, 0.17], "Si95": [0.01, 3.83, 0.65], "Si93": [-3.88, -0.07, 0.23], "Si112": [-2.05, -1.85, 3.08], "Si114": [2.21, 1.03, 3.35], "Si113": [2.02, -1.93, 3.08], "Si109": [-2.24, 1.12, 3.44], "Si82": [-1.92, -3.72, -1.01], "Si84": [1.93, -3.71, -1.06], "Si100": [-3.83, 1.69, 1.75], "N245": [0.01, 2.98, 5.07]}, "PBEsol's initial-state changes of the near atoms' lines, with no hole, eV": {"Si85 2p": -0.31, "Si87 2p": -0.31, "Si104 2p": 0.44, "Si105 2p": 0.21, "Si73 2p": -0.03, "Si78 2p": -0.02, "Si76 2p": -0.08, "Si77 2p": -0.1, "Si99 2p": -0.09, "Si95 2p": 0.2, "Si93 2p": -0.1, "Si112 2p": -0.08, "Si114 2p": -0.11, "Si113 2p": -0.04, "Si109 2p": -0.1, "Si82 2p": 0.07, "Si84 2p": 0.09, "Si100 2p": 0.06}}, {"charge": "−1", "net_spin_moment_mu_B": 1, "hirshfeld_spins_in_dft's_HSE06": {"Si95": 0.2, "Si105": 0.32}, "place": "4.3 Å into the Si from interface 1", "new_bonds_angstrom": {"Si85–H254": 1.48, "Si87–H255": 1.48, "Si104–Si105": 2.49}, "broken_bonds_angstrom": {"Si95–Si105": 3.32}, "atoms_with_a_hole": [{"atom": "Si104", "which": "2.4 Å from the defect's centre", "place": "2.3 Å into the Si from interface 1", "bonds_angstrom": {"Si112": 2.371, "Si113": 2.378, "Si94": 2.48, "Si105": 2.495}, "iao_charge": -0.15, "Si 2p shift, eV": {"HSE06": -0.43, "r²SCAN": -0.44}, "parts_of_PBEsol's_shift_eV": {"initial_state": -0.3, "final_state": -0.08}, "change_eV": {"PBEsol": -0.29}, "parts_of_PBEsol's_change_eV": {"initial_state": -0.14, "final_state": -0.15}}, {"atom": "Si85", "which": "bonded to the added H", "place": "5.4 Å into the Si from interface 1", "bonds_angstrom": {"H254": 1.481, "Si93": 2.31, "Si76": 2.333, "Si73": 2.336}, "iao_charge": 0.09, "Si 2p shift, eV": {"HSE06": -0.45, "r²SCAN": -0.42, "PBEsol": -0.43}, "parts_of_PBEsol's_shift_eV": {"initial_state": -0.59, "final_state": 0.16}, "change_eV": {"HSE06": -0.43, "r²SCAN": -0.4, "PBEsol": -0.4}, "parts_of_PBEsol's_change_eV": {"initial_state": -0.55, "final_state": 0.15}}, {"atom": "Si105", "which": "2.5 Å from the defect's centre", "place": "2.0 Å into the Si from interface 1", "bonds_angstrom": {"Si114": 2.429, "Si109": 2.461, "Si104": 2.495}, "bond_angles_degrees": [92, 95, 127], "iao_charge": -0.17, "Si 2p shift, eV": {"HSE06": -0.56, "r²SCAN": -0.58, "PBEsol": -0.47}, "parts_of_PBEsol's_shift_eV": {"initial_state": -0.14, "final_state": -0.33}, "change_eV": {"HSE06": -1.16, "r²SCAN": -1.12, "PBEsol": -0.98}, "parts_of_PBEsol's_change_eV": {"initial_state": -0.76, "final_state": -0.22}}, {"atom": "N245", "which": "5.9 Å from the defect's centre", "place": "0.8 Å into the amorphous Si₃N₄ from interface 1", "bonds_angstrom": {"Si183": 1.738, "Si163": 1.739, "Si181": 1.757}, "bond_angles_degrees": [102, 114, 115], "iao_charge": -1.12, "N 1s shift, eV": {"HSE06": -0.49, "r²SCAN": -0.51, "PBEsol": -0.45}, "parts_of_PBEsol's_shift_eV": {"initial_state": -0.29, "final_state": -0.16}, "change_eV": {"HSE06": -0.29, "r²SCAN": -0.28, "PBEsol": -0.26}, "parts_of_PBEsol's_change_eV": {"initial_state": -0.28, "final_state": 0.02}}], "near_atoms_angstrom": {"H254": [-0.88, -0.04, -0.19], "H255": [0.88, -0.04, -0.23], "Si85": [-2.01, 0.01, -1.14], "Si87": [2.0, 0.03, -1.19], "Si104": [-0.01, -1.46, 1.97], "Si105": [-0.02, 1.01, 2.29], "Si94": [0.03, -3.28, 0.28], "Si73": [-1.92, 2.04, -2.3], "Si78": [1.91, 2.05, -2.35], "Si76": [-1.95, -1.89, -2.48], "Si77": [1.97, -1.88, -2.53], "Si99": [3.86, -0.1, 0.16], "Si93": [-3.87, -0.08, 0.23], "Si95": [0.01, 3.93, 0.7], "Si114": [2.17, 0.96, 3.34], "Si112": [-2.05, -1.9, 3.08], "Si109": [-2.2, 1.06, 3.43], "Si82": [-1.91, -3.71, -1.01], "Si84": [1.93, -3.7, -1.07], "Si106": [3.82, 1.62, 1.72], "Si100": [-3.8, 1.67, 1.75], "N245": [0.01, 2.95, 5.06]}, "PBEsol's initial-state changes of the near atoms' lines, with no hole, eV": {"Si85 2p": -0.55, "Si87 2p": -0.55, "Si104 2p": -0.14, "Si105 2p": -0.76, "Si94 2p": -0.04, "Si73 2p": -0.25, "Si78 2p": -0.24, "Si76 2p": -0.3, "Si77 2p": -0.31, "Si99 2p": -0.31, "Si93 2p": -0.31, "Si95 2p": -0.73, "Si114 2p": -0.44, "Si112 2p": -0.42, "Si109 2p": -0.44, "Si82 2p": -0.15, "Si84 2p": -0.13, "Si106 2p": -0.19, "Si100 2p": -0.19}}], "agreement_of_the_functionals_on_the_changes": {"margin": 0.1, "all methods": {"on_each_atom's_sign": {"agree": 8, "disagree": 0, "too_close_to_tell": 2}, "on_each_pair's_order": {"agree": 40, "disagree": 0, "too_close_to_tell": 5}}, "r²SCAN against HSE06": {"on_each_atom's_sign": {"agree": 8, "disagree": 0, "too_close_to_tell": 2}, "on_each_pair's_order": {"agree": 40, "disagree": 0, "too_close_to_tell": 5}, "mean_difference": -0.002, "mean_absolute_difference_as_percent_of_the_mean_size": 4.9, "mean_absolute_difference_in_changes_between_atoms_as_percent_of_their_mean_size": 4.9}, "PBEsol against HSE06": {"on_each_atom's_sign": {"agree": 8, "disagree": 0, "too_close_to_tell": 2}, "on_each_pair's_order": {"agree": 42, "disagree": 0, "too_close_to_tell": 3}, "mean_difference": -0.023, "mean_absolute_difference_as_percent_of_the_mean_size": 16.6, "mean_absolute_difference_in_changes_between_atoms_as_percent_of_their_mean_size": 15.1}}, "median minutes for one hole on 32 CPUs, with each functional starting from the last one's orbitals": {"PBEsol": 3.3, "r²SCAN": 4.7, "HSE06": 17.4}, "run_times": ["single points of the ground state in VASP, in PBEsol, then r²SCAN, then HSE06, 4 runs (253 to 254 atoms): 1,359 to 2,487 s each on 32 vCPUs (AMD EPYC).", "single points with a core hole in VASP, in PBEsol, then r²SCAN, then HSE06, 21 runs (253 to 254 atoms): 957 to 3,364 s each on 32 vCPUs (AMD EPYC, Intel Xeon).", "single points with a core hole in VASP, in PBEsol, then r²SCAN, 3 runs (254 atoms): 732 to 1,011 s each on 32 vCPUs (AMD EPYC, Intel Xeon)."]}